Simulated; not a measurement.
{"formula": "Mg3Co4Si4", "space_group": "I-43m", "property": "plasma frequency and Fermi velocity", "method": {"name": "r²SCAN", "program": "The DFT code and BoltzTraP2 26.3.1", "known_error": "In our tests on 28 metals, its plasma frequencies missed the measured ones by 13% in the median and were mostly too high, most of all in the magnets Fe and FeSn, at 1.7 and 2.6 times the measured."}, "notes": ["BoltzTraP2 interpolated the bands from 56 irreducible k-points. The sums over the Fermi surface are at 300 K, without spin–orbit coupling. The plasma frequency is Drude's, unscreened. All electrons are taken to have one mean free path λ, which isn't calculated. Correlations that make electrons heavier are left out.", "The remaining notes are on the crystal's structure and ground state.", "r²SCAN puts the magnetic metals Cr, Fe and Co too low in energy beside many of their compounds, so one that has been made can seem unstable, most of all where that element is among its competing phases."], "structure": {"cell": {"a": 6.842}, "sites": [["Mg", "6b", 0, 0.5, 0.5], ["Co", "8c", 0.1312, 0.1312, 0.1312], ["Si", "8c", 0.3112, 0.3112, 0.3112]], "relaxed_in": "r²SCAN", "starting_structure": "a calculated one from the Alexandria database"}, "values": {"plasma_frequency_eV": 3.4, "rms_fermi_velocity_1e5_m_per_s": 4.03, "resistivity_times_mean_free_path_1e-16_ohm_m2": 17.5}, "ground_state": {"method": "r²SCAN", "program": "dft", "energy_above_hull_meV_per_atom": 60, "magnetic_order": "none"}, "notes_on_the_results": {"notes": ["On their own k-mesh, these sums have 0.40 states per eV and atom at the Fermi level."]}, "run_times": {"this_property": ["r²SCAN single point with band energies, 2 runs (11 atoms, 7×7×7 k-mesh): 10 s (bands at 29 k-points) and 35 s (bands at 56 k-points) on 4 vCPUs.", "r²SCAN single point with band energies (11 atoms, 7×7×7 k-mesh, bands at 320 k-points): 17 s on 16 vCPUs (AMD EPYC).", "BoltzTraP2, band interpolation and Boltzmann transport, 2 runs (11 atoms, 7 bands): 3 s (29 irreducible k-points) and 4 s (56 irreducible k-points) on 4 vCPUs (AMD EPYC).", "Together these used 8.0 vCPU-minutes."]}}